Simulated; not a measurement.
{"formula": "KCdPuCl6", "space_group": "P-31c", "property": "magnetic ground state among collinear orders", "method": {"name": "r²SCAN+U (U = 1 eV on Pu)", "program": "dft", "known_error": "Our tests don't give its error for the magnetic order of a compound of Np or Pu, and it can choose the wrong order, or give one to a crystal that really has none."}, "notes": ["The moments are spins alone, and a site's is that within a sphere whose radius is about 0.4 of its atom's shortest bond.", "The values with spin–orbit coupling rest on a further run, with no atom moved and the spins started along c. All the others leave it out. A small change in an actinide's spin doesn't show that the coupling matters little.", "The moments on plutonium are the spins alone, without the orbital moment, which opposes the spin and is usually as large or larger. The real moments on plutonium, and their order, may be quite different, or they may vanish. With five 5f electrons plutonium's real moment is about 1 μB at most, and with six it is zero, so a larger spin here doesn't mean a larger real moment.", "With spin–orbit coupling a gap in r²SCAN+U is usually too narrow, so it needn't be nearer the real one than the gap without."], "caution": "Some of these results are doubtful; see the notes after them.", "values": {"magnetic_order": "ferromagnetic", "kind_of_order_is_decided_in_this_method": false, "net_moment_μB_per_formula_unit": 5.0, "magnetisation_T": 0.2, "site_moments_μB": {"Pu": 4.72}, "with_spin_orbit": {"sizes_of_spin_moments_μB": {"Pu": 4.56}, "net_spin_moment_μB_per_formula_unit": 4.86}, "without_it_on_the_same_k_points": {"sizes_of_spin_moments_μB": {"Pu": 4.72}, "net_spin_moment_μB_per_formula_unit": 5.0}}, "structure": {"cell": {"a": 7.001, "c": 13.431}, "sites": [["K", "2b", 0, 0, 0], ["Cd", "2c", "1/3", "2/3", 0.25], ["Pu", "2d", "2/3", "1/3", 0.25], ["Cl", "12i", 0.0106, 0.3704, 0.1376]], "relaxed_in": "r²SCAN+U (U = 1 eV on Pu)", "starting_structure": "a calculated one from the Alexandria database"}, "ground_state": {"method": "r²SCAN+U", "program": "dft", "energy_above_hull_meV_per_atom": 28}, "notes_on_the_results": {"notes": ["The lowest orders that were compared lie within 1 meV per magnetic atom of each other, so in this method the crystal would order only below about 10 K, if at all, unless other pairs of spins couple more strongly.", "The magnetic order is undecided, since the lowest states are too close to rank with confidence. One of them has opposed spins and no net moment, and the values are for another.", "This is the lowest state found from nine collinear starts. With the full k-points, and relaxed only where that promised a gain, the best other state, in which the share of Pu–Pu pairs that are opposed is none at 6.99 Å and all at 7.83 Å, lies within 0.1 meV per Pu of it.", "An order of the f orbitals strains the crystal by up to 0.3% and shifts atoms by up to 0.02 Å, which is averaged out in the structure that is given.", "The electrons with a U may settle in several states, and this is the lowest that a search found in this cell. The orbitals with a U have less symmetry than the starting structure, and the atoms were free to follow. A run that starts from free atoms' orbitals, with high parallel spins, ends instead in a metal. That lies 56 meV per atom above the lowest state that a search of the orbitals finds, with both on a starting guess that a learned potential had relaxed and DFT hadn't."]}}